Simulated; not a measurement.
{"subject": "Diffusion of one Au adatom on monolayer 1T-HfSe₂", "series": ["Adatoms on monolayer 1T-HfSe₂, in which the adatom changes", "Au adatoms on free-standing monolayers, in which the monolayer changes"], "substrate": "The cell has Hf₁₆Se₃₂ and one adatom, in 15.02 × 15.02 Å at 60°, and is 18.6 Å high. The sheet is free-standing, with no atom held, and its unstrained r²SCAN+rVV10 lattice constant is 3.755 Å. The clean slab was relaxed in each semilocal method, also from one random shake, which found nothing lower by over 0.02 eV.", "method": {"r²SCAN+rVV10": "Plane-wave PAW in the DFT code, with a cutoff of 450 eV (the middle of a smooth one), 2 × 2 k-points centred on Γ, Gaussian smearing of 0.01 eV extrapolated to zero, and a dipole correction. Spin is collinear, with a free moment. Each site and saddle is converged to 0.03 eV/Å on DFT's own forces, and each saddle's DFT curvature along its path is negative or nearly zero, unless a doubt says otherwise. Forces had an SCF tolerance of 1e-6 eV an atom, which is looser than the default. Each energy had the default, and the program's search for lower electronic states.", "rev-vdW-DF2": "Converged in the same way at its own lattice constant (-0.1%), with a cutoff of 420 eV. r²SCAN+rVV10's points didn't give its barriers, so it had a search of its own, from those paths.", "PBEsol": "Converged in the same way at its own lattice constant (-1.2%), with a cutoff of 420 eV. Its points began at r²SCAN+rVV10's, and it had no search of its own for other sites or paths.", "HSE06+D3(BJ)": "Single points on r²SCAN+rVV10's structures, at 420 eV, with the search for lower electronic states. D3 has its published weights, under which its coefficients can jump along a path, so the barriers are HSE06's without it. Only each route's highest saddle was repeated.", "search": "The learned potential PET-MAD-S v1.6.0 and then PET-OMat-S v1.0.0, corrected to this case's 27 r²SCAN+rVV10 points, proposed the structures. From 8 unlike places it found 4 sites and traced 3 paths between sites. Exchange with the surface's atoms isn't covered. Every energy here is DFT's, but which sites a saddle joins, and the stability of each point in other directions, rest on that corrected potential.", "left_out": "The energies have no zero-point or thermal part, and no spin–orbit coupling. The cell is neutral, and the surface has no defects but those named."}, "known_errors": ["Against 87 measured barriers on flat faces, mostly of metals, r²SCAN+rVV10's median error is 26% (0.08 eV), more often too high than too low, which misses our mark of 20%. Between cases that share an adatom or a substrate and differ by over 0.1 eV, it has the right order in 169 of 186 pairs, with a mean error of 47% of the mean difference. The measurements have errors too, and those of different laboratories sometimes differ severalfold. Only 9 of them aren't on metals (Ge(001), Si(001), TiO2(110), graphene), and there the median error is 31% (0.09 eV), or 26% in PBEsol.", "Against 26 measured adsorption energies of metal atoms, nearly all on metals, r²SCAN+rVV10's median error is 26% (0.53 eV; always guessing the measured median gives 15%), and it binds too strongly in 21. That misses our mark of 10%.", "A harder search from other starts, begun on another potential, was made for 10 random cases of this sort. It changed 1 of 8 barriers by over 0.03 eV (+0.03 eV), and 1 more had a value in only one of the searches. Rearranged structures are only met by chance, and it met one over 0.1 eV below the usual search's lowest in none of those cases. In one its lowest site was 0.4 eV (15%) higher.", "In 5 random cases on sheets, a wider cell changed barriers by a mean of 0.01 eV (2% of their mean size) and at most 0.02 eV, and adsorption energies by a mean of 0.03 eV (1% of their mean size) and at most 0.08 eV. In 1 case the larger cell gave no barrier."], "meanings": "An adsorption energy is from the clean slab and the free atom, and is negative where the atom binds. A barrier for hopping is the highest saddle on the lowest route that was found from the adatom's lowest site to a copy of it, less that site's energy. A structure counts as rearranged, and not as a site, if an atom of the slab has left its place, or if the adatom lies over 2 Å below where it would touch the slab from above (by covalent radii).", "doubts": ["Some of these results are doubtful; see the notes after them."], "energies_eV": {"barrier for hopping, in the easiest direction": {"r²SCAN+rVV10": 0.175, "rev-vdW-DF2": 0.155, "PBEsol": 0.268, "HSE06": 0.168}, "adsorption energy": {"r²SCAN+rVV10": -1.539, "rev-vdW-DF2": -1.468, "PBEsol": -2.071, "HSE06+D3(BJ)": -1.411}}, "agreement_between_methods": ["The barrier for hopping spans 0.113 eV among these 4 methods, or 59% of their mean size.", "The adsorption energy spans 0.660 eV among these 4 methods, or 41% of their mean size.", "They agree on the sign of each energy that more than one of them gives."], "rates_per_second": {"about": "At 25, 100, 250 and 400 °C, for crossing one copy of that saddle from the site that its barrier counts from, by transition-state theory with no tunnelling or recrossing. Every method takes r²SCAN+rVV10's prefactors, which treat the adatom alone, on a held slab, as a quantum harmonic oscillator. The prefactors haven't been checked against measurements, and an error of 0.1 eV in a barrier changes a rate 49-fold at 25 °C and 5.6-fold at 400 °C.", "hopping, in the easiest direction": {"prefactor": "2.4e12, 2.4e12, 2.3e12, 2.3e12 (from vibrations of 2.2, 3.3 and 3.3 THz at the site, and 2.7 and 3.8 THz across the saddle)", "note": "The barrier is under 3 kT from 400 °C in rev-vdW-DF2 and HSE06. The motion is then no longer by separate hops, and the rate is only a scale.", "r²SCAN+rVV10": "2.6e9, 1.0e10, 4.8e10, 1.1e11", "rev-vdW-DF2": "5.7e9, 1.9e10, 7.5e10, 1.6e11", "PBEsol": "7.0e7, 5.6e8, 6.2e9, 2.3e10", "HSE06": "3.4e9, 1.3e10, 5.7e10, 1.3e11", "fastest_over_slowest": "81, 34, 12, 7"}}, "routes_in_r²SCAN+rVV10": {"barrier for hopping, in the easiest direction": "Routes of this height span the whole plane. On the corrected potential one of them has 3 moves, of 1.0, 1.9 and 1.0 Å, and advances by (-3.8, 0.0) Å."}, "sites_and_saddles_in_r²SCAN+rVV10": {"lowest site": {"place": "the site above a chalcogen of the lower plane", "nearest_neighbours_A": "1 Se at 2.49, 2 Se at 2.50, 2 Hf at 2.91, 1 Hf at 2.92", "height_over_the_clean_slab's_outermost_atom_A": 0.48, "most_displaced_atom_of_the_slab": "Se, by 0.37 Å", "adatom's_Bader_charge_e": -0.22, "adatom's_Hirshfeld_moment_muB": 0.02, "cell's_moment_muB": 0.5, "atoms_around_the_adatom_A": "Au 0.00 0.00 0.00; Se 0.00 2.47 -0.30; Se -2.13 -1.26 -0.31; Se 2.13 -1.26 -0.31; Hf -1.91 1.10 -1.90; Hf 1.91 1.09 -1.90; Hf 0.00 -2.22 -1.89; Se 0.00 -0.01 -3.42"}, "saddle of the hop": {"energy_over_the_lowest_site_eV": 0.175, "nearest_neighbours_A": "1 Se at 2.39, 2 Se at 2.66, 1 Hf at 2.68", "height_over_the_clean_slab's_outermost_atom_A": 0.77, "most_displaced_atom_of_the_slab": "Se, by 0.81 Å", "adatom's_Bader_charge_e": -0.06, "adatom's_Hirshfeld_moment_muB": 0.0, "adatom's_rough_share_of_the_motion_along_the_path": 0.84, "atoms_around_the_adatom_A": "Au 0.00 0.00 0.00; Se 2.06 1.19 -0.30; Se -0.49 -2.48 -0.81; Se -2.40 0.82 -0.81; Hf -0.61 -0.35 -2.59; Hf 3.42 -0.20 -2.17; Hf 1.53 3.07 -2.17; Se 3.33 -2.41 -0.70; Se -0.43 4.09 -0.70"}, "other site 1": {"energy_over_the_lowest_site_eV": 0.017, "nearest_neighbours_A": "1 Se at 2.38, 1 Se at 2.45, 1 Hf at 2.71, 1 Hf at 3.18", "height_over_the_clean_slab's_outermost_atom_A": 0.53, "most_displaced_atom_of_the_slab": "Se, by 0.93 Å, with its neighbours 1 Au at 2.38, 1 Hf at 2.70, 1 Hf at 2.71 Å", "adatom's_Bader_charge_e": -0.17, "adatom's_Hirshfeld_moment_muB": 0.01, "cell's_moment_muB": 0.5, "atoms_around_the_adatom_A": "Au 0.00 0.00 0.00; Se 1.28 2.00 0.01; Se -1.31 -2.02 -0.44; Hf -1.40 0.32 -2.30; Hf 2.59 0.47 -1.78; Se 2.64 -1.84 -0.41; Se -3.06 1.43 -0.60; Hf 0.73 -2.86 -2.02; Se 0.77 -0.62 -3.46"}}, "in_the_other_searches": {"rev-vdW-DF2": {"lowest site": {"nearest_neighbours_A": "1 Se at 2.40, 1 Se at 2.47, 1 Hf at 2.74, 1 Hf at 3.12", "size_of_the_adatom's_moment_muB": 0.0}, "saddle of the easiest hop": {"nearest_neighbours_A": "1 Se at 2.41, 2 Se at 2.68, 1 Hf at 2.71", "size_of_the_adatom's_moment_muB": 0.0}}}, "clean_surface": {"band_edges_on_a_Γ_centred_3x3_mesh_from_the_vacuum_eV": {"r²SCAN+rVV10": [-5.9, -4.94], "HSE06+D3(BJ)": [-6.1, -4.78]}, "the_same_at_the_k_points_of_the_adatom's_runs,_which_can_miss_the_edges": {"r²SCAN+rVV10": [-5.9, -4.95], "HSE06+D3(BJ)": [-6.1, -4.78]}}, "free_atom": {"moment_muB": {"r²SCAN+rVV10": 1.0, "rev-vdW-DF2": 1.0, "PBEsol": 1.0, "HSE06+D3(BJ)": 1.0}}, "notes_on_the_results": {"doubts": ["In r²SCAN+rVV10 the lowest site, saddle of the hop and other site 1 have partly filled or nearly touching levels, so the energy and moment there may depend on the cell and the k-mesh, and no polaron was sought.", "For the saddle of the hop, the program warned in HSE06+D3(BJ) of excitonic instability.", "For the lowest site, the program warned in HSE06+D3(BJ) that the state's uneven filling of the k-points may be an artefact of exact exchange.", "In HSE06+D3(BJ) the lowest site and saddle of the hop have partly filled or nearly touching levels, so the energy and moment there may depend on the cell and the k-mesh, and no polaron was sought."]}, "run_times": ["r²SCAN+rVV10 scan of a sheet's lattice constant in the DFT code (3 atoms): 20 s on 8 vCPUs (AMD EPYC).", "r²SCAN+rVV10 relaxation of a clean slab (48 atoms): 264 s on 16 vCPUs (AMD EPYC).", "search for sites and paths on the learned potential PET-MAD-S v1.6.0 (49 atoms): 107 s on 8 vCPUs (Intel Xeon).", "r²SCAN+rVV10 single points that steer the search in the DFT code, 6 runs (49 atoms): 11 to 27 s each on one H100.", "search for sites and paths on the learned potential PET-OMat-S v1.0.0, corrected to the DFT points so far, 6 runs (49 atoms): 65 to 108 s each on 8 vCPUs (AMD EPYC, Intel Xeon).", "r²SCAN+rVV10 points that settle a minimum, and its search for lower states, in the DFT code, 2 runs (49 atoms): 41 to 45 s each on one H100.", "r²SCAN+rVV10 points that settle a saddle, and its search for lower states, in the DFT code, 2 runs (49 atoms): 37 to 47 s each on one H100.", "r²SCAN+rVV10 single point of a clean slab, with the search for lower states, in the DFT code (48 atoms): 236 s on 16 vCPUs (AMD EPYC).", "r²SCAN+rVV10 states of a free atom in the DFT code (1 atoms): 21 s on 8 vCPUs (AMD EPYC).", "r²SCAN+rVV10 single point of a clean slab, for its band edges, in the DFT code (48 atoms): 9 s on one H200.", "r²SCAN+rVV10 single points for the adatom's vibrations in the DFT code, 2 runs (49 atoms): 24 to 32 s each on one H100.", "rev-vdW-DF2 scan of a sheet's lattice constant in the DFT code (3 atoms): 25 s on 8 vCPUs (AMD EPYC).", "rev-vdW-DF2 relaxation of a clean slab, 2 runs (48 atoms): 17 to 152 s each on 16 vCPUs (AMD EPYC).", "rev-vdW-DF2 single point of a clean slab, with the search for lower states, in the DFT code (48 atoms): 123 s on 16 vCPUs (AMD EPYC).", "rev-vdW-DF2 states of a free atom in the DFT code (1 atoms): 17 s on 8 vCPUs (AMD EPYC).", "rev-vdW-DF2 points that settle a minimum, and its search for lower states, in the DFT code, 2 runs (49 atoms): 25 to 27 s each on one H100.", "rev-vdW-DF2 points that settle a saddle, and its search for lower states, in the DFT code, 3 runs (49 atoms): 33 to 38 s each on one H100.", "rev-vdW-DF2 single points that steer the search in the DFT code, 2 runs (49 atoms): 15 to 16 s each on one H100.", "PBEsol scan of a sheet's lattice constant in the DFT code (3 atoms): 18 s on 8 vCPUs (AMD EPYC).", "PBEsol relaxation of a clean slab, 2 runs (48 atoms): 10 to 121 s each on 16 vCPUs (AMD EPYC).", "PBEsol single point of a clean slab, with the search for lower states, in the DFT code (48 atoms): 105 s on 16 vCPUs (AMD EPYC).", "PBEsol states of a free atom in the DFT code (1 atoms): 10 s on 8 vCPUs (AMD EPYC).", "PBEsol points that settle a minimum, and its search for lower states, in the DFT code, 3 runs (49 atoms): 24 to 74 s each on one H100.", "PBEsol points that settle a saddle, and its search for lower states, in the DFT code, 2 runs (49 atoms): 29 to 58 s each on one H100.", "HSE06+D3(BJ) single point of a clean slab, with the search for lower states, in the DFT code (48 atoms): 45 s on one H200.", "HSE06+D3(BJ) states of a free atom in the DFT code (1 atoms): 19 s on 8 vCPUs (AMD EPYC).", "HSE06+D3(BJ) single point of a clean slab, for its band edges, in the DFT code (48 atoms): 15 s on one H200.", "HSE06+D3(BJ) single points, with the search for lower states, in the DFT code (49 atoms): 81 s on one H100."]}